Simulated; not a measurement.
{"formula": "Ba(AsF6)F", "space_group": "P-1", "property": "point defect", "of": {"defect": "Y on Ba's site"}, "method": {"name": "HSE06 supercell at one k-point, with the atoms held where r²SCAN left them after a search in PBEsol, and corrected for its size", "program": "VASP 6.6.1, with our DFT code for the band gap and the permittivities, and pydefect 0.10.1 for the correction"}, "notes": ["Charges from +1 to −1 were calculated, in a supercell of 90 atoms whose images lie 10.9 Å apart. There, at one mean-value k-point, away from Γ, VASP relaxed twelve defect structures with PBEsol, and then, with r²SCAN, the best at each charge that the defect held. A relaxation stops, often at its first step in the second functional, once it is predicted to gain under 4 meV more in the first or 8 meV in the second, and that gain is counted. One that runs out of steps may have up to 50 meV left. The size correction (after Kumagai and Oba) uses a static permittivity of 6.8 to 8.1 by axis.", "This Y has its usual valence at a charge of +1, so at −1 the last electrons may be trapped on the host's atoms beside it. Only the nearest neighbours are listed, so longer bonds may be left out.", "The remaining notes are on the crystal's structure and ground state.", "The gap of a halide in r²SCAN is typically 25 to 35% too narrow, by our tests."], "caution": "Some of these results are doubtful; see the notes after them.", "structure": {"cell": {"a": 4.75, "b": 7.469, "c": 7.633, "alpha": 106.83, "beta": 102.17, "gamma": 90.23}, "sites": [["Ba", "2i", 0.1691, 0.3368, 0.2783], ["As", "2i", 0.3543, 0.1872, 0.7902], ["F", "2i", 0.0882, 0.0642, 0.846], ["F", "2i", 0.1305, 0.1816, 0.5783], ["F", "2i", 0.212, 0.3956, 0.9007], ["F", "2i", 0.2851, 0.5809, 0.5994], ["F", "2i", 0.3776, 0.6884, 0.2565], ["F", "2i", 0.4258, 0.7995, 0.9905], ["F", "2i", 0.4899, 0.977, 0.6895]], "relaxed_in": "r²SCAN", "starting_structure": "a guess, made by putting other elements into another crystal's structure, and relaxing or resizing it with learned potentials"}, "values": {"host_band_gap_eV": 6.39, "stable_charges": [1, -1], "transition_levels": [{"charges": "+1/-1", "above_valence_band_eV": 4.05, "below_conduction_band_eV": 2.34}]}, "ground_state": {"method": "r²SCAN", "program": "our DFT code", "energy_above_hull_meV_per_atom": 0, "magnetic_order": "none"}, "notes_on_the_results": {"notes": ["VASP then ran HSE06 on three of the defect's structures and on the perfect cell, with the atoms held. Those are the states that were stable in r²SCAN or might become so, and the hybrid hasn't tested any other charge. The valence-band top is the perfect cell's highest level, moved by r²SCAN's step from its k-point to the true top, and the gap of 6.4 eV is HSE06's by our DFT code.", "As the Fermi level rises through the gap, the defect's charge goes from +1 to −1. (+1/−1) lies 4.05 eV above the valence-band top and 2.34 eV below the conduction-band bottom. It takes more than one electron at once (negative U), and there the charge 0 lies 0.68 eV higher.", "Counting from the valence-band top, the study from r²SCAN's energies, in the same gap, has (+1/−1) at 3.96 eV.", "At a charge of +1, it has 8 F at 2.13 to 2.87 Å, where Ba had 10 F at 2.54 to 3.09 Å (of which 2 F are now 3.69 to 3.73 Å away), and lies 0.6 Å off the site, and one F atom has moved 0.8 Å towards the defect's site. At a charge of −1, it has 7 F at 2.15 to 2.86 Å, where Ba had 10 F at 2.54 to 3.09 Å (of which 5 F are now 3.38 to 4.22 Å away), and lies 1.2 Å off the site, and one F atom has moved 0.8 Å towards the defect's site.", "HSE06 often makes so wide a gap too narrow, by a few tenths of an eV or, in the widest, by over 2 eV, so levels may lie further from one edge or both than is given, and one just inside the true gap may be missed."], "on_the_method": {"known_error": "Twenty donors' levels were 0.13 eV from measured ones on average, but the eight deeper than 0.1 eV were 0.3 off and the worst 1.2."}}, "run_times": {"this_property": ["Our DFT code, r²SCAN single point (18 atoms, 45 k-points): 18 s on 4 vCPUs (AMD EPYC).", "Our DFT code, HSE06 single point with band energies (18 atoms, 24 k-points, bands at 3 k-points): 83 s on 16 vCPUs (AMD EPYC).", "Our DFT code, r²SCAN single point with band energies (18 atoms, 72 k-points, bands at 4 k-points): 8 s on 16 vCPUs (AMD EPYC).", "Our DFT code, r²SCAN DFPT Γ-point phonons, permittivity and Born charges with their ground state (18 atoms, 45 k-points, further k-points of its own for the field's response): 59 s on 16 vCPUs (AMD EPYC).", "pydefect, finite-size charge corrections, 12 runs: 2 to 3 s each on 4 vCPUs, summing to 30 s.", "Its runs, timed or not, include those on the perfect crystal, and the semilocal search for the defect's structures."]}}